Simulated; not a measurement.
{"formula": "K4GeO4", "space_group": "P-1", "property": "relaxed structure and formation energy", "method": {"name": "r²SCAN", "program": "dft", "known_error": "On oxides and halides in our tests, it missed measured formation enthalpies by 0.07 eV per atom and volumes by 1% on average. Its competing phases and elements may have used one too. Put on one zero, their energies agreed within 0.13 meV per atom in nine of ten, but about one magnetic run in fifty ended in another state."}, "notes": ["A learned potential took the relaxation's first steps, and DFT finished it. No distortion of lower symmetry was looked for, except any that an order of spins or orbitals brings, so the crystal may be unstable against one.", "The hull is built from a list of measured and predicted phases of these elements, in the same method. Most of those were relaxed by a learned potential and then loosely by DFT, which in a few left the potential's cell as it was.", "A label such as K1 counts that element's sites, in the structure's order.", "The formation energy is relative to bcc K, diamond Ge and O₂ molecules.", "The gap in r²SCAN is typically 20 to 30% too narrow, by our tests."], "structure": {"cell": {"a": 6.319, "b": 6.419, "c": 9.308, "alpha": 72.42, "beta": 80.19, "gamma": 66.5}, "sites": [["K", "2i", 0.2175, 0.4641, 0.1254], ["K", "2i", 0.2466, 0.2701, 0.5367], ["K", "2i", 0.2504, 0.9177, 0.3474], ["K", "2i", 0.2803, 0.0023, 0.9428], ["Ge", "2i", 0.2626, 0.6579, 0.7487], ["O", "2i", 0.0435, 0.7926, 0.8767], ["O", "2i", 0.1105, 0.6693, 0.6015], ["O", "2i", 0.4337, 0.3634, 0.8398], ["O", "2i", 0.4415, 0.8268, 0.6849]], "relaxed_in": "r²SCAN", "before_relaxation": {"source": "a measured one from the Crystallography Open Database", "space_group": "P-1", "cell": {"a": 6.339, "b": 6.406, "c": 9.337, "alpha": 72.43, "beta": 80.26, "gamma": 66.36}, "sites": [["K", "2i", 0.2177, 0.4633, 0.126], ["K", "2i", 0.2471, 0.2678, 0.5354], ["K", "2i", 0.2499, 0.9137, 0.3479], ["K", "2i", 0.2779, 0.0062, 0.9414], ["Ge", "2i", 0.2624, 0.6567, 0.7488], ["O", "2i", 0.0463, 0.7902, 0.8764], ["O", "2i", 0.1098, 0.6654, 0.6048], ["O", "2i", 0.4345, 0.3621, 0.8389], ["O", "2i", 0.4385, 0.8243, 0.6829]]}}, "values": {"formation_energy_eV_per_atom": -1.819, "energy_above_hull_meV_per_atom": 0, "cohesive_energy_eV_per_atom": 3.89, "band_gap_eV": 3.51, "gap_is_direct": false, "least_direct_gap_eV": 3.57, "density_g_per_cm3": 2.95, "volume_Å3_per_atom": 18.31, "magnetic_order": "none", "dimensions_of_bonding": 3, "is_polar": false, "nearest_neighbours_Å": {"Ge–O": 1.77, "K–O": 2.58}, "neighbours": {"K1": "6 O at 2.66 to 3.13 Å", "K2": "4 O (1 at 2.58, 1 at 2.62 and 2 at 2.63 Å) [KO₄, with angles of 87 to 135°; 1 more O at 3.53 Å]", "K3": "5 O at 2.66 to 2.94 Å [distorted KO₅ trigonal bipyramid; 1 more O at 3.36 Å]", "K4": "5 O at 2.60 to 2.82 Å [distorted KO₅ square pyramid]", "Ge": "4 O (1 at 1.77, 2 at 1.78 and 1 at 1.79 Å) [GeO₄ tetrahedron, angles 105 to 112°]", "O1, O3 and O4": "1 Ge at 1.78 to 1.79 Å and 5 K at 2.60 to 2.94 Å", "O2": "1 Ge at 1.77 Å and 5 K at 2.58 to 3.13 Å"}, "shortest_distances_of_other_pairs_Å": {"K–K": 3.13, "K–Ge": 3.29}, "lowest_mixture_of_other_formulas": [{"formula": "K6Ge2O7", "space_group": "P2_1/c", "share_of_atoms": 0.833, "formation_energy_eV_per_atom": -1.876, "structure_is_from": "the Materials Project"}, {"formula": "K2O", "space_group": "Fm-3m", "share_of_atoms": 0.167, "formation_energy_eV_per_atom": -1.167, "structure_is_from": "the Materials Project"}], "energy_above_that_mixture_meV_per_atom": -61}, "measured": ["Measured at an unlisted temperature: a = 6.339 Å, b = 6.406 Å, c = 9.337 Å, α = 72.43°, β = 80.26° and γ = 66.36° (Nowitzki and Hoppe, Zeitschrift für anorganische und allgemeine Chemie 505, 105, 1983; COD 1536134). The relaxed volume is 0.3% smaller. In the measured cell, the relaxed fractional coordinates put every atom within 0.04 Å of its measured place.", "Measured: volume 18.37 Å³/atom (diffraction)."], "notes_on_the_results": {"notes": ["Another structure of this formula, a measured one (COD 7222589) in space group P2_1/c, is level with the crystal, and has nearly the same volume.", "The relaxed crystal is itself among the listed phases, one from the Materials Project, and the Materials Project or the COD lists a sample in its space group.", "No moments survive from a start with parallel spins.", "The band gap is indirect, from the zone-boundary point k = (0.5, 0.5, 0) to Γ. The least direct gap lies at Γ. Here k is in the reciprocal axes of the conventional cell."]}, "run_times": {"relaxation_and_ground_state": ["r²SCAN single point, 2 runs (18 atoms): 19 s (32 k-points, spin-polarised) and 48 s (140 k-points) on 4 vCPUs.", "r²SCAN relaxation (18 atoms, 32 k-points, 5 steps): 67 s on 4 vCPUs (AMD EPYC 7R43).", "r²SCAN single point with band energies, 3 runs (18 atoms, 32 k-points): from 11 s (bands at 29 k-points) to 79 s (bands at 131 k-points) on 4 vCPUs, summing to 1.9 min.", "Together these used 17 vCPU-minutes."]}}